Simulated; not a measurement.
{"formula": "Hf2MoRu5B2", "space_group": "P4/mbm", "property": "plasma frequency and Fermi velocity", "method": {"name": "r²SCAN", "program": "The DFT code and BoltzTraP2 26.3.1", "known_error": "In our tests on 28 metals, its plasma frequencies missed the measured ones by 13% in the median and were mostly too high, most of all in the magnets Fe and FeSn, at 1.7 and 2.6 times the measured."}, "notes": ["BoltzTraP2 interpolated the bands from 220 irreducible k-points. The sums over the Fermi surface are at 300 K, without spin–orbit coupling. The plasma frequency is Drude's, unscreened. All electrons are taken to have one mean free path λ, which isn't calculated. Correlations that make electrons heavier are left out."], "structure": {"cell": {"a": 9.38, "c": 3.061}, "sites": [["Hf", "4g", 0.176, 0.676, 0], ["Mo", "2a", 0, 0, 0], ["Ru", "2c", 0, 0.5, 0.5], ["Ru", "8j", 0.0708, 0.2162, 0.5], ["B", "4g", 0.3787, 0.8787, 0]], "relaxed_in": "r²SCAN", "starting_structure": "a calculated one from the Alexandria database"}, "values": {"plasma_frequency_eV": 2.32, "rms_fermi_velocity_1e5_m_per_s": 3.65, "resistivity_times_mean_free_path_1e-16_ohm_m2": 37.7, "lowest_plasma_frequency_eV": 2.08, "highest_plasma_frequency_eV": 2.74, "resistivity_times_mean_free_path_along_best_axis_1e-16_ohm_m2": 26.4, "resistivity_times_mean_free_path_along_worst_axis_1e-16_ohm_m2": 48.0}, "ground_state": {"method": "r²SCAN", "program": "dft", "energy_above_hull_meV_per_atom": 0, "magnetic_order": "none"}, "notes_on_the_results": {"notes": ["The plasma frequency is 2.08 eV in the ab plane and 2.74 along c, with a root mean square of 2.32. On their own k-mesh, these sums have 0.21 states per eV and atom at the Fermi level.", "The resistivity times λ is 48.0 × 10⁻¹⁶ Ω m² in the ab plane and 26.4 along c, with a harmonic mean of 37.7."]}, "run_times": {"this_property": ["r²SCAN single point with band energies, 5 runs (20 atoms, 162 k-points): from 15 s (bands at 45 k-points) to 88 s (bands at 320 k-points) on 16 vCPUs (Intel Xeon), summing to 4.8 min.", "BoltzTraP2, band interpolation and Boltzmann transport, 3 runs (20 atoms): from 2 s (13 bands, 45 irreducible k-points) to 3 s (14 bands, 220 irreducible k-points) on 4 vCPUs (AMD EPYC), summing to 8 s.", "Together these used 77 vCPU-minutes."]}}